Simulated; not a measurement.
{"formula": "BiGaO3", "space_group": "Pmc2_1", "property": "spin–orbit splittings at the band edges", "method": {"name": "r²SCAN with spin–orbit coupling", "program": "dft", "known_error": "In our tests on 11 semiconductors with no atom heavier than tellurium, r²SCAN's split-off energies were typically 5% under the measured ones (in Carrier and Wei, arXiv:cond-mat/0403409), while its gaps are usually too narrow, and its spin splittings have had only one test against measurement (Sakano et al., arXiv:1205.3005)."}, "notes": ["The bands, and so the gap, were made self-consistent with spin–orbit coupling, with no atom moved.", "Coordinates of k are in the reciprocal axes of the conventional cell.", "The remaining notes are on the crystal's structure and ground state.", "With spin–orbit coupling a gap in r²SCAN is usually too narrow, so it needn't be nearer the real one than the gap without."], "caution": "The crystal's structure or ground state is in some doubt; see the notes after the results.", "structure": {"cell": {"a": 3.641, "b": 5.855, "c": 6.032}, "sites": [["Bi", "2a", 0, 0.1735, 0], ["Ga", "2b", 0.5, 0.3084, 0.4327], ["O", "2a", 0, 0.2294, 0.3598], ["O", "2b", 0.5, 0.0381, 0.6175], ["O", "2b", 0.5, 0.4377, 0.1147]], "relaxed_in": "r²SCAN", "starting_structure": "a calculated one from the Alexandria database"}, "values": {"r²SCAN_gap_without_the_coupling_eV": 3.01, "r²SCAN_gap_with_the_coupling_eV": 2.72, "valence_top_at": "near k = (0.47, 0, 0)", "conduction_bottom_at": "near k = (0, 0.5, 0.4)", "valence_spin_splitting_meV": 26, "valence_spin_splitting_coefficient_α_eV_Å": 0.28, "conduction_spin_splitting_meV": 0}, "ground_state": {"method": "r²SCAN", "program": "dft", "energy_above_hull_meV_per_atom": 42, "magnetic_order": "none"}, "notes_on_the_results": {"notes": ["Without the coupling, neither edge is a threefold level that lies clear of the other bands, so no split-off energy is given.", "Spins at the valence edge: the band's two branches lie 26 meV apart. The edge lies 0.048 Å⁻¹ from the zone-boundary point k = (0.5, 0, 0), where time reversal makes them meet, and 5.4 meV higher than the band there. Near that point they part by 2αk, with a linear coefficient α of 0.28 eV Å along [1 0 0], 0.19 along [0 1 0], and next to nothing at right angles to both. The spins circle round the point at right angles to k, in Rashba's pattern. Their component along any one axis makes up at most 68% of their squared length, with each direction of k weighted by its splitting squared. Rashba's pattern makes up 97% of the spins' squared length, with the same weights.", "Spins at the conduction edge: the band's two branches lie within 1 meV of each other. The edge lies 0.109 Å⁻¹ from the zone-boundary point k = (0, 0.5, 0.5), where time reversal makes them meet, and 85 meV lower than the band there. That is more than the splitting, so the edge has been moved by something else, and no linear coefficient describes it.", "The remaining notes are on the crystal's structure and ground state.", "Another structure of this formula, a measured one (COD 4002370) in space group Pcca, lies 26 meV per atom below the crystal.", "Without spin–orbit coupling, a wide gap in r²SCAN of an oxide of Bi is typically within about 10% of the measured edge of absorption."]}, "run_times": {"this_property": ["r²SCAN+SOC single point with band energies (10 atoms, 72 k-points, with a search for the band edges over many further k-points): 19 s on 16 vCPUs (AMD EPYC)."]}}